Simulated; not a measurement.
{"formula": "Ni3CuN", "space_group": "Pm-3m", "property": "optical response and colour of a metal", "method": {"name": "r²SCAN", "program": "dft", "known_error": "In our tests on 21 metals, its reflectance near 633 nm missed the measured one by 4 percentage points in the median, but by 19 to 28 in copper, TiN and AuAl₂, and in an earlier test by 38 in VN."}, "notes": ["The spectrum is that of independent particles, without local fields or spin–orbit coupling. The free electrons' damping isn't calculated, but taken as 0.1 eV. The transitions between bands are smeared by 0.1 eV, and their lifetimes, which would smooth peaks and dips, are left out.", "A reflectance is a flat surface's at normal incidence, and the colour is that of its mirror reflection in daylight. They and ε are means over polarisations. The film is free-standing and has that mean ε, and the sunlight is AM1.5G. The sphere is far smaller than the wavelength, and a value for a range is a mean over photon energy. The dip is the lowest clear local minimum from 390 to 750 nm, and its place is only rough.", "r²SCAN puts the filled d bands of Cu too high, so any transitions from them begin too low, in a true metal by some tenths of an eV. These are the figures of the magnetic order that is given, and can change much with that order. The plasma energy and colour can be far off if the moments are false.", "The lowest plasmon is taken as the first energy at which ε₁ rises through zero with an ε₂ under 2, or under 5 if that zero is sharp. The strongest peak of energy loss can lie far higher. Over 8 eV ε₁ often grazes zero, so the plasmon can be many eV wide, and another zero could have counted. Its energy hasn't been tested against measurement."], "caution": "The crystal's structure or ground state is in some doubt; see the notes after the results.", "values": {"unscreened_plasma_energy_of_free_electrons_eV": 3.95, "lowest_plasmon_eV": 12.33, "interband_onset_eV": null, "reflectance_percent": {"450 nm": 34, "550 nm": 34, "633 nm": 42, "650 nm": 45}, "permittivity_at_633_nm": {"ε1": -1.1, "ε2": 8.0}, "dip_in_reflectance": {"wavelength_nm": 500, "reflectance_percent": 29}, "interband_ε2": {"0.5 eV": 74, "0.75 eV": 51, "1 eV": 22, "1.25 eV": 23, "1.5 eV": 14, "2 eV": 7.9, "3 eV": 9.5, "5 eV": 9.6}, "plasmonic_quality_−ε1/ε2_at_633_nm": 0.14, "colour_CIELAB": {"L*": 66, "a*": 9, "b*": 3, "C*": 10}, "sunlight_absorbed_by_an_opaque_piece_percent": 46, "daylight_through_a_10_nm_film_percent": 49, "absorption_of_a_small_sphere_in_water_um2_per_um3": {"400 to 700 nm": 20, "700 to 1350 nm": 8.1}, "mean_interband_ε2_from_800_to_2500_nm": 34}, "structure": {"cell": {"a": 3.702}, "sites": [["Ni", "3c", 0, 0.5, 0.5], ["Cu", "1a", 0, 0, 0], ["N", "1b", 0.5, 0.5, 0.5]], "relaxed_in": "r²SCAN", "starting_structure": "a calculated one from the Materials Project"}, "ground_state": {"method": "r²SCAN", "program": "dft", "energy_above_hull_meV_per_atom": 0, "magnetic_order": "ferromagnetic"}, "notes_on_the_results": {"notes": ["The mean ε₁ first rises through zero at 2.09 eV, but with an ε₂ of 8.3 that is too damped to count as a plasmon. The lowest zero that is sharp, or has little loss, is the plasmon at 12.33 eV.", "Up to 8 eV, the mean ε₂ of the transitions between bands has local peaks of 74 at 0.5 eV, 12 at 3.4 eV and 11 at 4.4 eV. It is already over 1 at 0.3 eV, the lowest energy that is looked at, so no onset is given. A clear window, in which it stays under 1 just above the plasmon, is looked for only where the plasmon lies under 5 eV.", "Between 0.5 and 5 eV, a small sphere of it in water absorbs with its most prominent peak at 2.24 eV, where its cross-section for each volume is 25 μm² per μm³ and ε is 0.69 + 7.3i. By 5 eV that cross-section has risen further, to 52. The sphere's plasmon needs ε₁ near −3.5 and a small ε₂.", "The remaining notes are on the crystal's structure and ground state.", "DFT often gives a metal weak moments that the real one lacks, so this one's may not be real."]}, "run_times": {"this_property": ["r²SCAN single point with independent-particle optics (5 atoms, 13×13×13 k-mesh, 33 empty bands, spin-polarised): 4.3 min on 4 vCPUs (AMD EPYC)."]}}